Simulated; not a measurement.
{"formula": "Co3CdN", "space_group": "Pm-3m", "property": "magnetocrystalline anisotropy and orbital moments", "method": {"name": "r²SCAN with spin–orbit coupling, by second variation with a local stand-in for r²SCAN's exchange–correlation kernel in the spins' response", "program": "dft", "known_error": "We haven't tested its orbital moments against measurements."}, "notes": ["Orbital moments are means over a site's atoms, within atomic spheres, in second variation, and positive where parallel to the atom's spin.", "The finest k-mesh has 686 points, with 44 empty bands and a smearing of 0.1 eV.", "The remaining notes are on the crystal's structure and ground state.", "r²SCAN can give a metal moments that are too large, or that the real one lacks, and can choose the wrong order.", "r²SCAN puts the magnetic metals Cr, Fe and Co too low in energy beside many of their compounds, so this crystal's energy above the hull may be too high."], "structure": {"cell": {"a": 3.822}, "sites": [["Co", "3c", 0, 0.5, 0.5], ["Cd", "1a", 0, 0, 0], ["N", "1b", 0.5, 0.5, 0.5]], "relaxed_in": "r²SCAN", "starting_structure": "a measured one from the Crystallography Open Database"}, "values": {"anisotropy_constant_MJ_per_m3": null, "spin_magnetisation_T": 0.79, "orbital_moments_μB": {"spins along a": {"Co": 0.042, "N": 0.003}}}, "ground_state": {"method": "r²SCAN", "program": "dft", "energy_above_hull_meV_per_atom": 77, "magnetic_order": "ferromagnetic"}, "notes_on_the_results": {"notes": ["Spin–orbit coupling is added to the collinear state by second variation. In r²SCAN the spin moments within atomic spheres are Co 1.26, Cd −0.06, N 0.13 μB.", "The crystal and its order are cubic, so to second order in the coupling no direction is favoured. The fourth-order constant that is left isn't calculated. In a metal it is usually some hundredths of a MJ/m³, but can be much more where an atom has a large orbital moment."]}, "run_times": {"this_property": ["r²SCAN single point with force-theorem magnetic anisotropy (5 atoms, 686 k-points, spin-polarised): 34 s on 4 vCPUs (AMD EPYC)."]}}